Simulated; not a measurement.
{"material": "amorphous Ca₀.₆Si₀.₄O₁.₄ on monolayer WSe₂", "family": "amorphous insulators on monolayer channels", "design": {"channel": "WSe2", "host": "Ca", "guest": "Si", "share": 0.4, "nitrogen": 0}, "what": "one cell of amorphous Ca₀.₆Si₀.₄O₁.₄", "formula": "Ca28O66Si19", "method": "Quenched from the melt with the learned potential PET-MAD, which also gave the vibrations, and relaxed with its cell in r²SCAN (our DFT code). The gap with vibrations is from one snapshot, so its difference from the gap at rest is noisy. A gap is at Γ. It passes over one filled level for every 20 anions, and up to as many empty ones that are spread over fewer than ten atoms. The optical permittivity is from r²SCAN in VASP.", "check_against_measurements": {"summary": "This method failed its check, against 20 barriers for holes by photoemission on MoS₂ and WS₂ of one or more layers. A change of insulator was 1.31 eV off (root mean square), where 0.5 was allowed and predicting no change gives 1.28. The values were 1.0 eV off, and the worst, one each of TiO₂ and ZnO, 2.5 eV. Three changes of channel on silica were 0.95 eV off, against 0.57. Six conduction edges by internal photoemission were from 0.4 eV too low to 1.4 eV too high. These figures are from before hydrogen was tethered to the anions in the melt. The channel's gap, which the barrier for electrons subtracts, is unchecked, as are the density, the permittivity and the bonds.", "properties": {}}, "caveats": ["By our own rule, a cell is partly crystallised if its cations' strongest Bragg peak is over half a perfect crystal's. Glassy ones have 0.15 to 0.4 of it, and some lie between.", "The hybrid's gaps of these glasses can miss those of real films by about 2 eV either way. Silica's is 9.9 eV against a measured 8.9 (Afanas'ev and Stesmans, 2000)."], "quench_ps": 13.8, "partly_crystallised": false, "density_g_cm3": 2.795, "optical_permittivity_zz": 2.706, "gap_ev": {"r2scan": 4.415, "hse06": 5.482, "dielectric_dependent_pbe0": 7.361, "dielectric_dependent_pbe0_with_vibrations": 6.787}, "cations": {"Ca": {"anions_around": 5.893, "median_bond_angstrom": 2.381}, "Si": {"anions_around": 4.0, "median_bond_angstrom": 1.631}}, "largest_force_left_ev_angstrom": 0.024, "structure_from_learned_potential": {"lattice_angstrom": [[11.839, 0.0, 0.0], [0.0, 11.839, 0.0], [0.0, 0.0, 11.839]], "sites_fractional": [["Si", 0.9, 0.9381, 0.0685], ["Ca", 0.9085, 0.4498, 0.9017], ["Ca", 0.826, 0.5406, 0.6394], ["Ca", 0.3971, 0.7626, 0.7028], ["Ca", 0.5585, 0.6475, 0.4625], ["O", 0.5063, 0.195, 0.4024], ["O", 0.3077, 0.382, 0.2554], ["O", 0.0721, 0.3449, 0.9091], ["Ca", 0.0155, 0.4941, 0.4165], ["Si", 0.6779, 0.7646, 0.6875], ["O", 0.6841, 0.0971, 0.7519], ["O", 0.5993, 0.0584, 0.5453], ["Ca", 0.0932, 0.1702, 0.5122], ["O", 0.2377, 0.1023, 0.6164], ["O", 0.8938, 0.184, 0.8203], ["O", 0.0457, 0.9823, 0.6421], ["O", 0.5154, 0.7856, 0.852], ["O", 0.5664, 0.7781, 0.6122], ["O", 0.539, 0.4866, 0.3324], ["Ca", 0.0875, 0.8037, 0.5513], ["O", 0.33, 0.3815, 0.4859], ["Si", 0.5779, 0.5341, 0.7152], ["Ca", 0.4853, 0.2994, 0.2438], ["Ca", 0.1631, 0.6731, 0.2559], ["O", 0.1363, 0.1734, 0.1164], ["O", 0.465, 0.8605, 0.05], ["Si", 0.2344, 0.6418, 0.9861], ["O", 0.8566, 0.4275, 0.2023], ["O", 0.3245, 0.7343, 0.9338], ["Ca", 0.8519, 0.0037, 0.758], ["O", 0.4994, 0.627, 0.0247], ["Si", 0.33, 0.7731, 0.3986], ["Ca", 0.3896, 0.0007, 0.5445], ["O", 0.1547, 0.6109, 0.8767], ["O", 0.2915, 0.528, 0.0335], ["O", 0.1989, 0.5302, 0.3927], ["O", 0.9738, 0.6075, 0.2589], ["Si", 0.4786, 0.166, 0.0298], ["O", 0.0713, 0.2638, 0.7041], ["Si", 0.5727, 0.1007, 0.6759], ["O", 0.2756, 0.3286, 0.8195], ["Ca", 0.4272, 0.5609, 0.1943], ["O", 0.8911, 0.8296, 0.4061], ["Ca", 0.346, 0.1575, 0.7791], ["Ca", 0.418, 0.9441, 0.2148], ["O", 0.6065, 0.1487, 0.978], ["O", 0.822, 0.9605, 0.1795], ["O", 0.5965, 0.4333, 0.8046], ["O", 0.0728, 0.0641, 0.3002], ["Ca", 0.9947, 0.7069, 0.949], ["Ca", 0.2262, 0.346, 0.0735], ["O", 0.6795, 0.3046, 0.2007], ["O", 0.6741, 0.6344, 0.7455], ["O", 0.398, 0.8927, 0.3967], ["O", 0.031, 0.9855, 0.0912], ["O", 0.9478, 0.6407, 0.5121], ["Ca", 0.8831, 0.0141, 0.3491], ["Si", 0.1449, 0.3478, 0.7933], ["O", 0.871, 0.2161, 0.1226], ["O", 0.5118, 0.2231, 0.6775], ["O", 0.702, 0.2487, 0.4776], ["O", 0.1506, 0.7086, 0.0684], ["O", 0.358, 0.712, 0.2766], ["O", 0.1607, 0.6686, 0.6608], ["O", 0.77, 0.3679, 0.9959], ["Si", 0.1762, 0.9974, 0.6891], ["Si", 0.6243, 0.1364, 0.433], ["O", 0.6935, 0.0659, 0.343], ["Ca", 0.2823, 0.9405, 0.9726], ["Ca", 0.4365, 0.4597, 0.9092], ["Ca", 0.6895, 0.2687, 0.8486], ["O", 0.1309, 0.322, 0.3973], ["O", 0.9656, 0.6046, 0.7772], ["O", 0.909, 0.2007, 0.3921], ["O", 0.135, 0.4637, 0.7145], ["O", 0.7529, 0.6533, 0.3869], ["O", 0.8981, 0.8031, 0.0623], ["Ca", 0.0202, 0.2573, 0.2479], ["Si", 0.9311, 0.2626, 0.7186], ["Ca", 0.5075, 0.3452, 0.5295], ["Si", 0.1282, 0.047, 0.1758], ["O", 0.443, 0.5668, 0.7189], ["O", 0.6153, 0.502, 0.5847], ["O", 0.491, 0.1177, 0.1597], ["Si", 0.465, 0.7469, 0.9716], ["O", 0.8922, 0.2037, 0.5991], ["O", 0.1882, 0.0258, 0.8232], ["O", 0.7814, 0.7429, 0.592], ["O", 0.1934, 0.7889, 0.4021], ["O", 0.7258, 0.8609, 0.7687], ["O", 0.2416, 0.9757, 0.1581], ["Ca", 0.7168, 0.4521, 0.3428], ["Ca", 0.6944, 0.1064, 0.1539], ["Ca", 0.2877, 0.5438, 0.5782], ["Si", 0.0992, 0.5919, 0.7516], ["O", 0.4772, 0.0118, 0.7211], ["O", 0.8667, 0.3807, 0.7307], ["O", 0.3952, 0.0907, 0.9517], ["O", 0.253, 0.8893, 0.6496], ["O", 0.857, 0.4025, 0.4823], ["O", 0.8649, 0.9997, 0.9534], ["Ca", 0.5883, 0.9597, 0.8786], ["Ca", 0.8406, 0.7503, 0.2306], ["O", 0.0723, 0.4288, 0.1657], ["O", 0.3751, 0.695, 0.5035], ["Ca", 0.9969, 0.1544, 0.9745], ["Si", 0.8394, 0.2672, 0.4863], ["Si", 0.7897, 0.3276, 0.1229], ["Si", 0.8426, 0.7194, 0.4708], ["Si", 0.2466, 0.3996, 0.3779], ["Si", 0.9653, 0.5108, 0.1611], ["O", 0.9289, 0.5653, 0.0438], ["O", 0.436, 0.2993, 0.0377]]}, "structure_after_r2scan": {"lattice_angstrom": [[11.262, -0.045, -0.394], [-0.045, 11.759, 0.58], [-0.394, 0.58, 12.207]], "sites_fractional": [["Si", 0.8616, 0.9494, 0.0729], ["Ca", 0.8207, 0.4838, 0.8793], ["Ca", 0.8475, 0.5124, 0.6174], ["Ca", 0.4371, 0.7888, 0.7393], ["Ca", 0.5764, 0.6458, 0.4697], ["O", 0.4898, 0.1768, 0.4139], ["O", 0.3093, 0.3747, 0.2691], ["O", 0.0902, 0.331, 0.9182], ["Ca", 0.017, 0.5082, 0.3732], ["Si", 0.7227, 0.7437, 0.6815], ["O", 0.7083, 0.0693, 0.7651], ["O", 0.6237, 0.0499, 0.5574], ["Ca", 0.1041, 0.1977, 0.5465], ["O", 0.2585, 0.1023, 0.6237], ["O", 0.9383, 0.1472, 0.8216], ["O", 0.0586, 0.9854, 0.6273], ["O", 0.5764, 0.7829, 0.8983], ["O", 0.5951, 0.7917, 0.6414], ["O", 0.5391, 0.4878, 0.3607], ["Ca", 0.0866, 0.8127, 0.5326], ["O", 0.3285, 0.4017, 0.4964], ["Si", 0.5856, 0.5294, 0.7298], ["Ca", 0.4688, 0.2751, 0.2392], ["Ca", 0.148, 0.7363, 0.2303], ["O", 0.1291, 0.1725, 0.1281], ["O", 0.4746, 0.8833, 0.0486], ["Si", 0.2422, 0.6575, 0.9727], ["O", 0.8242, 0.4545, 0.1689], ["O", 0.3634, 0.7304, 0.9381], ["Ca", 0.8818, 0.0027, 0.7113], ["O", 0.548, 0.6657, 0.1018], ["Si", 0.3359, 0.7791, 0.3976], ["Ca", 0.3987, 0.0093, 0.5307], ["O", 0.1489, 0.6683, 0.8614], ["O", 0.2871, 0.5308, 0.0157], ["O", 0.2086, 0.5457, 0.3478], ["O", 0.959, 0.6268, 0.2132], ["Si", 0.434, 0.1656, 0.029], ["O", 0.0718, 0.2994, 0.7061], ["Si", 0.5919, 0.083, 0.6818], ["O", 0.2955, 0.3064, 0.8116], ["Ca", 0.4082, 0.5691, 0.2266], ["O", 0.8953, 0.8402, 0.4419], ["Ca", 0.3619, 0.1323, 0.7927], ["Ca", 0.4139, 0.9332, 0.2152], ["O", 0.5431, 0.1555, 0.9469], ["O", 0.8036, 0.9237, 0.192], ["O", 0.6057, 0.4298, 0.8305], ["O", 0.0613, 0.0422, 0.2936], ["Ca", 0.9514, 0.7354, 0.9004], ["Ca", 0.2079, 0.3546, 0.0816], ["O", 0.6557, 0.3123, 0.1865], ["O", 0.7041, 0.6159, 0.7554], ["O", 0.4051, 0.9016, 0.398], ["O", 0.9996, 0.9983, 0.0838], ["O", 0.9509, 0.6239, 0.485], ["Ca", 0.8781, 0.0061, 0.348], ["Si", 0.1609, 0.3477, 0.8088], ["O", 0.8616, 0.2191, 0.173], ["O", 0.5423, 0.2121, 0.6776], ["O", 0.7022, 0.2458, 0.4627], ["O", 0.1748, 0.7332, 0.0511], ["O", 0.3624, 0.7401, 0.2742], ["O", 0.1477, 0.6632, 0.6442], ["O", 0.7842, 0.3291, 0.9946], ["Si", 0.1985, 0.9801, 0.6758], ["Si", 0.6229, 0.1277, 0.4372], ["O", 0.6817, 0.0651, 0.3456], ["Ca", 0.2613, 0.9202, 0.9846], ["Ca", 0.415, 0.4376, 0.8991], ["Ca", 0.6782, 0.2478, 0.8428], ["O", 0.1287, 0.3372, 0.4049], ["O", 0.9618, 0.5837, 0.7639], ["O", 0.9259, 0.1834, 0.4191], ["O", 0.1802, 0.4828, 0.7656], ["O", 0.7494, 0.6696, 0.3566], ["O", 0.8546, 0.8311, 0.0169], ["Ca", 0.0358, 0.2428, 0.2698], ["Si", 0.9349, 0.2554, 0.7339], ["Ca", 0.5147, 0.3464, 0.5204], ["Si", 0.1108, 0.0384, 0.1736], ["O", 0.4526, 0.5792, 0.7372], ["O", 0.6096, 0.4936, 0.6077], ["O", 0.481, 0.1106, 0.1538], ["Si", 0.4984, 0.7591, 0.0037], ["O", 0.8901, 0.2073, 0.6138], ["O", 0.2189, 0.9716, 0.8074], ["O", 0.767, 0.6939, 0.5655], ["O", 0.1931, 0.7906, 0.3963], ["O", 0.8263, 0.8146, 0.7424], ["O", 0.2147, 0.9477, 0.1643], ["Ca", 0.713, 0.4527, 0.3232], ["Ca", 0.682, 0.1017, 0.1569], ["Ca", 0.2988, 0.5557, 0.5942], ["Si", 0.1027, 0.6006, 0.7542], ["O", 0.4898, 0.9955, 0.7273], ["O", 0.8451, 0.3555, 0.752], ["O", 0.3248, 0.0979, 0.9759], ["O", 0.2707, 0.8825, 0.6224], ["O", 0.865, 0.3963, 0.4664], ["O", 0.7826, 0.0512, 0.0061], ["Ca", 0.6203, 0.9673, 0.911], ["Ca", 0.7651, 0.7277, 0.1677], ["O", 0.0486, 0.4274, 0.1632], ["O", 0.3921, 0.6889, 0.4952], ["Ca", 0.9588, 0.1927, 0.9991], ["Si", 0.8468, 0.2598, 0.4864], ["Si", 0.7792, 0.3283, 0.1266], ["Si", 0.8439, 0.7135, 0.4521], ["Si", 0.2501, 0.4132, 0.3788], ["Si", 0.9502, 0.5249, 0.1314], ["O", 0.9208, 0.5756, 0.0062], ["O", 0.4028, 0.299, 0.0475]]}, "run_times": ["r²SCAN and HSE06 on the channel in our DFT code, 2 runs (3 to 12 atoms): 24 to 45 s each on 16 vCPUs (AMD EPYC, Intel Xeon).", "melt, quench and vibrations of the glass with PET-MAD, 6 runs (113 atoms): 1,828 to 2,548 s each on 4 vCPUs (AMD EPYC).", "r²SCAN relaxation of the glass in our DFT code, 6 runs (113 atoms): 233 to 663 s each on 16 vCPUs (AMD EPYC, Intel Xeon).", "levels of the glass in our DFT code, once with HSE06 and twice with dielectric-dependent PBE0, 6 runs (113 atoms): 206 to 513 s each on 16 vCPUs (AMD EPYC, Intel Xeon).", "melt and quench of the film with PET-MAD, 16 runs (144 atoms): 1,176 to 3,022 s each on 4 vCPUs (AMD EPYC, Intel Xeon).", "relaxation of the sheet on the film with PET-MAD and D3, 16 runs (180 atoms): 320 to 656 s each on 4 vCPUs (AMD EPYC, Intel Xeon).", "r²SCAN+rVV10 relaxation of the stack in our DFT code, 16 runs (180 atoms): 82 to 363 s each on 16 vCPUs (AMD EPYC, Intel Xeon)."]}